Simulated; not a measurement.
{"step": "NiCl2* + SiI3* → NiCl* + SiClI3*", "face": "NiSi(010)", "about": "Part of a network of reactions for the thermal atomic layer deposition of NiSi on itself. The slab was cut from the crystal at rev-vdW-DF2's lattice (a = 5.156, b = 3.364, c = 5.600 Å), and is 6.7 Å thick, with its lowest 40% of atoms held and Ni and Si outermost. In rev-vdW-DF2 its surface energy is 16% above that of the lowest face that was tried, (111), at chemical potentials midway between those of the film's equilibria with its two neighbouring solids. In rev-vdW-DF2's tests of this slab with Cl, CO and an adatom, a finer k-mesh than the energies' moved an energy of adsorption by up to 0.01 eV (0.9%), a wider cell (where the site was the same) by 0.05 eV (3.9%), and more held layers by 0.03 eV (2.3%), where the percentages are of those energies' mean size. Large adsorbates in the wide cell also shift the top atoms sideways, by up to 0.5 Å, which those tests don't cover. ", "method": "Plane-wave PAW DFT in our DFT code. rev-vdW-DF2 made the structures and vibrations, from starts that learned potentials proposed, and r²SCAN+rVV10, optB88-vdW and RPBE are single points on those structures. optB88-vdW is close kin to rev-vdW-DF2, so their agreement shows little, and RPBE has no dispersion, so it binds large fragments too weakly. A star marks what is adsorbed. Each fragment is alone in its cell on a clean face, where a film that grows is crowded and rough. Energies are electronic, with no zero-point energy unless they say so. The slab is Ni40Si40, with its lowest 32 atoms held, in a cell of 1.16 nm² by 25 Å, with a dipole correction. Its k-mesh is 2×2 shifted for structures and 3×3 shifted for energies, which are extrapolated from a Gaussian smearing of 0.2 eV. Each energy had a search for lower electronic states. rev-vdW-DF2's also tested for a magnet, and the other methods have spin only where it found one. Wavenumbers are with the slab held still, so by the reduced mass the stretch of a bond to one of its atoms is too low, by up to about half where that atom is much the lighter. Reactants and products are each at their lowest found, and apart, from runs that aren't among those timed here. For a metal complex that any cycle doses, a whole silane, H2, O2, O3 and N2O, that is only among the forms in which it lands from the gas. Atoms count as bonded within 1.22 times the sum of their covalent radii plus 0.1 Å, and hollows of different stacking aren't told apart.", "search": "The learned potential PET-MAD began 18 scans and 40 guesses with the bonds half made, and refined the lowest, which it also tried at 24 other places. Another learned potential climbed from 32 copies of the lowest tops. DFT tried 1 of the lowest paths, and a lower one may exist. Moves between sites and conformers are taken to be faster than the step. One calculator jumped between all these structures, which is the likely cause of any warning on its trajectory's energy.", "known_errors": ["Against 15 barriers of small molecules on Ru, Rh, Ir and NiAl, derived from measurements (three are those of functionals that match molecular beams, one of them RPBE), the mean absolute error was 0.41 eV (46% of the mean size) in rev-vdW-DF2, 0.50 (55%) in r²SCAN+rVV10, 0.35 (39%) in optB88-vdW and 0.16 (18%) in RPBE. On average rev-vdW-DF2 put the 7 from the gas 0.56 eV (77%) too low, the 5 splittings on the surface 0.29 eV (31%) too low and the 3 recombinations 0.28 eV (22%) too high. In rev-vdW-DF2, 29 differences between them of over 0.2 eV (0.87 on average) were 58% off, and 86% had the right sign. So rev-vdW-DF2 missed our pass mark (0.2 eV and 25%, with differences under 50% off and 85% right in sign). RPBE met it. Trends between faces are barely tested. No measured case had a halogen, a precursor or a large ligand, or was on Mo or a silicide.", "In all 26 whole reactions that were checked against tabulated enthalpies (of metal halides, carbonyls and RuO₄), all four methods put the way from the gaseous precursor to the film too far uphill, by a mean 1.6 to 1.9 eV a molecule (47% to 57% of the mean size). Their spread doesn't show this error, and how it's shared among the steps is unknown.", "A random 162 steps were searched again on PET-MAD alone, about three times as hard and from another seed. In rev-vdW-DF2 its top was over 0.1 eV lower (about 14% of a typical barrier) in 24, and that much higher in 11. Only 10 of the lower ones were converged saddles that lead to the products, and those were at most 0.5 eV lower.", "As a test of the program alone, VASP made r²SCAN+rVV10 single points on the same structures for 1099 steps of smaller fragments without spin. Its barriers differed from our DFT code's by a mean 0.004 eV (0.6% of their mean size), and by at most 0.03."], "outcome": "The top is a saddle that was converged on DFT's forces, with a negative curvature along its mode. DFT relaxations from its two sides gave the structures before and after it. Those could stop at 0.05 eV/Å, so either may be a shelf and no true minimum.", "top_above_the_reactants_eV": {"rev-vdW-DF2": 0.27, "r²SCAN+rVV10": 0.28, "optB88-vdW": 0.23, "RPBE": 0.46, "range": "0.23 eV, 74% of their mean size (0.05 eV without RPBE)"}, "rates": {"about": "By transition-state theory, at kT/h over the highest in free energy of the top and the two sides, with no tunnelling, diffusion or count of equivalent paths. Where two fragments meet, a constant is per site, and is to be multiplied by both coverages. The adsorbate's atoms vibrate harmonically on a rigid slab, with imaginary modes and those under 50 cm⁻¹ raised to that, which understates the entropy of what is loosely bound.", "°C": [200, 300, 400], "forward": {"rev-vdW-DF2_zero_point_change_to_the_top_eV": -0.01, "rev-vdW-DF2_prefactor_over_the_top_at_300_°C_per_s": "3.0e+12", "log10_rate_constant_per_s": {"rev-vdW-DF2": [9.7, 10.2, 10.5], "r²SCAN+rVV10": [9.6, 10.1, 10.5], "optB88-vdW": [10.2, 10.6, 10.9], "RPBE": [7.7, 8.6, 9.2], "range": [2.5, 2.0, 1.7], "range_without_RPBE": [0.6, 0.5, 0.4]}}}, "in_rev-vdW-DF2": {"apart": {"NiCl2*": "Ni to 4 Ni and 3 Si; Cl to 1 Si; Cl to 2 Ni", "SiI3*": "I to 1 Ni (×2); Si to 1 Si; I to 1 Ni and 2 Si", "NiCl*": "Ni to 3 Ni and 3 Si; Cl to 1 Ni"}, "along_the_path": {"before": {"eV_against_the_top_on_the_structures_mesh": -0.05, "parting_Ni1–Cl2_Å": 2.3, "forming_Cl2–Si5_Å": 3.78, "bonded": "Ni to 4 Ni and 3 Si; Cl to 1 Ni; Cl to 1 Si; I to 2 Ni; Si to 1 Si; I to 1 Ni and 1 Si; I to 1 Si"}, "top": {"eV_against_the_top_on_the_structures_mesh": 0.0, "parting_Ni1–Cl2_Å": 2.66, "forming_Cl2–Si5_Å": 3.14, "bonded": "Ni to 3 Ni and 3 Si; Cl to 1 Ni; Cl to 1 Si; I to 2 Ni; Si to 1 Si; I to 1 Ni and 1 Si; I to 1 Si"}, "after": {"eV_against_the_top_on_the_structures_mesh": -0.52, "parting_Ni1–Cl2_Å": 3.77, "forming_Cl2–Si5_Å": 2.25, "bonded": "Ni to 4 Ni and 3 Si; Cl to 1 Ni; Cl to 1 Si; I to 2 Ni; Si to 1 Si; I to 1 Ni and 1 Si; I to 1 Si"}}, "at_the_top": {"bonds_to_the_slab_Å": {"Ni1–Si(s)": [2.21, 2.28, 2.42], "Ni1–Ni(s)": [2.5, 2.52, 2.62], "Cl2–Ni(s)": [2.25], "Cl3–Si(s)": [2.26], "I4–Ni(s)": [2.68, 2.79], "Si5–Si(s)": [2.45], "I6–Si(s)": [2.74], "I6–Ni(s)": [2.81], "I7–Si(s)": [2.61]}, "own_bonds_Å": {"Ni1–Cl3": 2.35, "I4–Si5": 2.81, "Si5–I6": 2.93, "Si5–I7": 2.96}, "bader_charge_e": -1.59, "bader_charges_e": {"Ni1": -0.02, "Cl2": -0.53, "Cl3": -0.64, "I4": -0.25, "Si5": 0.48, "I6": -0.27, "I7": -0.36}, "work_function_eV": {"clean": 5.01, "with_it": 4.92}, "d_band_centre_of_the_bonded_atoms_when_clean_eV": -1.85, "largest_move_of_a_slab_atom_Å": 0.44, "wavenumbers_cm-1": "89i 28 36 49 53 60 79 82 83 86 89 102 123 136 162 167 179 193 235 257 274", "structure_Å": "Ni1 0.00 0.00 0.64; Cl2 2.00 0.64 2.28; Cl3 -1.29 -1.18 2.21; I4 7.73 2.12 2.39; Si5 4.97 1.64 2.40; I6 5.30 -1.26 2.08; I7 4.34 4.53 2.53; Si(s) 0.99 -0.02 -1.57; Ni(s) -1.22 0.83 -1.53; Si(s) -0.10 2.14 0.09; Si(s) -2.07 -0.82 0.12; Ni(s) 1.66 -1.70 -0.14; Ni(s) 2.26 0.97 0.07; Ni(s) 7.27 3.49 0.01; Ni(s) 7.76 0.97 -0.03; Si(s) 5.57 1.82 0.03; Si(s) 3.73 -0.81 -0.12; Ni(s) 7.04 -1.69 -0.09; Si(s) 3.66 4.41 0.01"}}, "notes": ["SiClI3* has no energy, as it relaxed to SiClI2* + I*.", "Past the top further bonds part, to give NiCl* + SiClI2* + I*, so the path doesn't end at the equation's products, and any backward rate follows only from detailed balance."], "run_times": ["a search for a fragment's poses with the learned potential PET-MAD (83 atoms): 988 s on 16 vCPUs (Intel Xeon).", "a search for a step's saddles with the learned potential PET-MAD (87 atoms): 1,832 s on 16 vCPUs (AMD EPYC).", "rev-vdW-DF2 search for a saddle and its ends in our DFT code, with the learned potential PET-MAD choosing the steps (87 atoms): 519 s on 16 vCPUs (AMD EPYC).", "rev-vdW-DF2 relaxation of a slab in our DFT code (80 atoms): 40 s on 16 vCPUs (Intel Xeon).", "rev-vdW-DF2 single point on a slab in our DFT code, with a search for lower electronic states, 3 runs (80 to 87 atoms): 38 to 705 s each on 16 vCPUs (Intel Xeon).", "r²SCAN+rVV10 single point on a slab in our DFT code, with a search for lower electronic states, 2 runs (80 to 87 atoms): 162 to 477 s each on 16 vCPUs (AMD EPYC, Intel Xeon).", "optB88-vdW single point on a slab in our DFT code, with a search for lower electronic states, 2 runs (80 to 87 atoms): 35 to 44 s each on 16 vCPUs (AMD EPYC).", "RPBE single point on a slab in our DFT code, with a search for lower electronic states, 2 runs (80 to 87 atoms): 28 to 71 s each on 16 vCPUs (AMD EPYC).", "searches for saddles and their ends with a learned potential, and not DFT (87 atoms): 9 s on one shared H100.", "rev-vdW-DF2 force constants of an adsorbate by finite differences in our DFT code, 2 runs (87 atoms): 381 to 793 s each on 16 vCPUs (AMD EPYC, Intel Xeon)."]}